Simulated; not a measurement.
{"material": "β-Al₁.₂₅Ga₀.₇₅O₃/β-AlGaO₃ on β-Al₀.₇₅Ga₁.₂₅O₃(−201)", "family": "junctions of β-Ga₂O₃'s alloys", "design": {"substrate": "beta-Al0.75Ga1.25O3", "face": "-201", "first": "beta-Al1.25Ga0.75O3", "second": "beta-AlGaO3"}, "junction": "β-Al₁.₂₅Ga₀.₇₅O₃/β-AlGaO₃ on β-Al₀.₇₅Ga₁.₂₅O₃(−201)", "structure": "β-gallia", "substrate": "β-Al₀.₇₅Ga₁.₂₅O₃", "face": "(−201)", "method": {"program": "dft", "version": "0.2.0 for most permittivities and relaxations of superlattices", "settings": "PAW at 520 eV. Each layer is relaxed in r²SCAN as a strained bulk crystal. Its band edges are those of a dielectric-dependent hybrid, which is PBE0 with its share of exact exchange set once to the inverse of the layer's electronic permittivity in r²SCAN. r²SCAN adds the shifts from a finer k-mesh and from spin–orbit coupling. The potentials at the atoms of an r²SCAN superlattice line up the two layers, whose middles are held while the interfaces relax, and the barriers are the mean of its two interfaces'."}, "check_against_measurements": {"summary": "The barrier for electrons was compared with 10 measured junctions of β-(Al,Ga)₂O₃ on β-Ga₂O₃ (Bhuiyan et al., 2020, 2021 and 2023; Wakabayashi et al., 2018), each a valence offset from photoemission plus measured gaps, with up to 52% Al, which was rounded to eighths. Its mean error was 0.07 eV in a value and 0.12 eV in a change between two junctions, but nine of the ten come from one laboratory and are uncertain by 0.15 to 0.2 eV, and four are on (100), which isn't offered here since its calculated value depends by up to 0.2 eV on where the alloy's cell is cut. The barrier for holes, on which the type of alignment rests, failed its check, and the face's effect, alloys with In or more Al, other substrates and the gaps are unchecked.", "properties": {"barrier for electrons": {"bar": "met", "least_change_taken_as_resolved": "0.2 eV"}}, "failed": {"barrier for holes": "an error in a change of 0.133 eV, against a bar of 0.06 and 0.125 for predicting no change"}}, "warnings": "An alloy is one small ordered cell, the interfaces are undoped, and the atoms don't vibrate. Whether a layer could be grown, or would relax its strain, separate or take another structure, is untested.", "definitions": "The barrier for electrons is the second layer's conduction edge less the first's, and that for holes is the first's valence edge less the second's. Of the four methods, the last is the result, and the only one that the check against measurements speaks of. The substrate only sets the lattice in the plane. Strain is positive under tension, against a lattice that in an alloy is interpolated linearly between calculated ones.", "barriers_from_the_first_layer_into_the_second_eV": {"r²SCAN": {"electrons": -0.196, "holes": -0.014}, "HSE06": {"electrons": -0.178, "holes": -0.025}, "dielectric-dependent hybrid": {"electrons": -0.212, "holes": -0.09}, "that hybrid with spin–orbit coupling": {"electrons": -0.212, "holes": -0.09}}, "calculated_alignment": "between straddling and staggered, as one barrier is under 0.1 eV", "layers": [{"material": "β-Al₁.₂₅Ga₀.₇₅O₃", "is_an_ordered_model_of_an_alloy": true, "strains_along_the_cell_vectors_in_the_plane_percent": [0.95, 1.12], "principal_strains_in_the_plane_percent": [0.95, 1.12], "strain_along_the_growth_percent": -0.71, "mean_bonds_A": {"Al–O": 1.942, "Al–O in tetrahedra": 1.789, "Ga–O in tetrahedra": 1.843}, "electronic_permittivity_r2scan": 3.26, "share_of_exact_exchange": 0.307, "orbitals_of_the_edges_r2scan": {"valence": {"O 2p": 0.978, "Al 3p": 0.007, "Ga 4p": 0.007}, "conduction": {"O 2s": 0.307, "O 2p": 0.063, "Al 3s": 0.243, "Ga 4s": 0.376, "Ga 4p": 0.006}}, "gap_eV": {"r²SCAN": 4.116, "HSE06": 5.239, "dielectric-dependent hybrid": 6.578, "that hybrid with spin–orbit coupling": 6.578}, "structure_before_relaxing_A": {"symbols": ["O", "O", "O", "O", "O", "O", "O", "O", "O", "O", "O", "O", "Al", "Al", "Al", "Al", "Al", "Ga", "Ga", "Ga"], "cell": [[14.530355, 0.0, 0.0], [0.0, 2.991, 0.0], [3.336202, 0.0, 4.565992]], "positions": [[3.237707, 0.0, 0.99082], [10.502885, 1.4955, 0.99082], [12.866811, 0.0, 1.004518], [5.601634, 1.4955, 1.004518], [8.09115, 0.0, 1.209988], [15.356327, 1.4955, 1.209988], [9.775408, 0.0, 3.356004], [2.51023, 1.4955, 3.356004], [4.999746, 0.0, 3.561474], [12.264924, 1.4955, 3.561474], [14.62885, 0.0, 3.575172], [7.363673, 1.4955, 3.575172], [4.960338, 0.0, 0.027396], [12.225516, 1.4955, 0.027396], [12.90622, 0.0, 4.538596], [5.641042, 1.4955, 4.538596], [14.507061, 0.0, 1.757907], [7.241884, 1.4955, 1.757907], [3.359496, 0.0, 2.808085], [10.624674, 1.4955, 2.808085]]}, "structure_after_relaxing_A": {"symbols": ["O", "O", "O", "O", "O", "O", "O", "O", "O", "O", "O", "O", "Al", "Al", "Al", "Al", "Al", "Ga", "Ga", "Ga"], "cell": [[14.530355, 0.0, 0.0], [0.0, 2.991, 0.0], [3.400135, 0.0, 4.561492]], "positions": [[3.249731, -0.0, 0.975117], [10.560641, 1.4955, 0.95568], [12.936346, -0.0, 0.956943], [5.588854, 1.4955, 0.971198], [8.166638, -0.0, 1.159987], [15.351067, 1.4955, 1.208008], [9.768862, 0.0, 3.393295], [2.50846, 1.4955, 3.375712], [5.050371, 0.0, 3.629187], [12.335211, 1.4955, 3.589908], [14.666368, -0.0, 3.541921], [7.382665, 1.4955, 3.599613], [4.925892, -0.0, 0.010716], [12.233141, 1.4955, 0.01435], [13.009988, -0.0, 4.526999], [5.695576, 1.4955, 4.581751], [14.534619, -0.0, 1.736166], [7.260431, 1.4955, 1.732517], [3.40831, 0.0, 2.832239], [10.671735, 1.4955, 2.823607]]}}, {"material": "β-AlGaO₃", "is_an_ordered_model_of_an_alloy": true, "strains_along_the_cell_vectors_in_the_plane_percent": [0.47, 0.57], "principal_strains_in_the_plane_percent": [0.47, 0.57], "strain_along_the_growth_percent": -0.47, "mean_bonds_A": {"Al–O": 1.938, "Ga–O in tetrahedra": 1.845}, "electronic_permittivity_r2scan": 3.35, "share_of_exact_exchange": 0.298, "orbitals_of_the_edges_r2scan": {"valence": {"O 2p": 0.98, "Ga 4p": 0.008}, "conduction": {"O 2s": 0.309, "O 2p": 0.057, "Al 3s": 0.202, "Ga 4s": 0.425, "Ga 4p": 0.006}}, "gap_eV": {"r²SCAN": 3.906, "HSE06": 5.036, "dielectric-dependent hybrid": 6.275, "that hybrid with spin–orbit coupling": 6.275}, "structure_before_relaxing_A": {"symbols": ["O", "O", "O", "O", "O", "O", "O", "O", "O", "O", "O", "O", "Al", "Al", "Al", "Al", "Ga", "Ga", "Ga", "Ga"], "cell": [[14.530355, 0.0, 0.0], [0.0, 2.991, 0.0], [3.360468, 0.0, 4.599318]], "positions": [[3.242973, 0.0, 0.998052], [10.508151, 1.4955, 0.998052], [12.87215, 0.0, 1.01185], [5.606972, 1.4955, 1.01185], [8.09758, 0.0, 1.218819], [15.362758, 1.4955, 1.218819], [9.793243, 0.0, 3.380499], [2.528066, 1.4955, 3.380499], [5.018674, 0.0, 3.587468], [12.283851, 1.4955, 3.587468], [14.64785, 0.0, 3.601266], [7.382673, 1.4955, 3.601266], [4.960484, 0.0, 0.027596], [12.225661, 1.4955, 0.027596], [12.93034, 0.0, 4.571722], [5.665162, 1.4955, 4.571722], [14.516404, 0.0, 1.770737], [7.251226, 1.4955, 1.770737], [3.37442, 0.0, 2.82858], [10.639598, 1.4955, 2.82858]]}, "structure_after_relaxing_A": {"symbols": ["O", "O", "O", "O", "O", "O", "O", "O", "O", "O", "O", "O", "Al", "Al", "Al", "Al", "Ga", "Ga", "Ga", "Ga"], "cell": [[14.530355, 0.0, 0.0], [0.0, 2.991, 0.0], [3.405577, 0.0, 4.59195]], "positions": [[3.268785, 0.0, 0.972943], [10.533962, 1.4955, 0.972943], [12.864138, 0.0, 0.967835], [5.598961, 1.4955, 0.967835], [8.156316, 0.0, 1.17697], [15.421494, 1.4955, 1.17697], [9.779616, 0.0, 3.41498], [2.514439, 1.4955, 3.41498], [5.071794, 0.0, 3.624116], [12.336972, 1.4955, 3.624116], [14.667148, 0.0, 3.619007], [7.40197, 1.4955, 3.619007], [4.941636, 0.0, 0.011451], [12.206814, 1.4955, 0.011451], [12.994297, 0.0, 4.580499], [5.729119, 1.4955, 4.580499], [14.522323, 0.0, 1.752957], [7.257146, 1.4955, 1.752957], [3.413609, 0.0, 2.838993], [10.678787, 1.4955, 2.838993]]}}], "superlattice": {"thicknesses_A": {"β-Al₁.₂₅Ga₀.₇₅O₃": 13.7, "β-AlGaO₃": 13.8}, "atoms_held": [1, 4, 7, 10, 13, 16, 19, 22, 25, 28, 31, 34, 37, 40, 43, 46, 49, 52, 55, 58, 61, 64, 67, 70, 73, 76, 79, 82, 85, 88, 91, 94, 97, 100, 103, 106, 109, 112, 115, 118], "structure_before_relaxing_A": {"symbols": ["O", "O", "O", "O", "O", "O", "O", "O", "O", "O", "O", "O", "O", "O", "O", "O", "O", "O", "O", "O", "O", "O", "O", "O", "O", "O", "O", "O", "O", "O", "O", "O", "O", "O", "O", "O", "Al", "Al", "Al", "Al", "Al", "Al", "Al", "Al", "Al", "Al", "Al", "Al", "Al", "Al", "Al", "Ga", "Ga", "Ga", "Ga", "Ga", "Ga", "Ga", "Ga", "Ga", "O", "O", "O", "O", "O", "O", "O", "O", "O", "O", "O", "O", "O", "O", "O", "O", "O", "O", "O", "O", "O", "O", "O", "O", "O", "O", "O", "O", "O", "O", "O", "O", "O", "O", "O", "O", "Al", "Al", "Al", "Al", "Al", "Al", "Al", "Al", "Al", "Al", "Al", "Al", "Ga", "Ga", "Ga", "Ga", "Ga", "Ga", "Ga", "Ga", "Ga", "Ga", "Ga", "Ga"], "cell": [[14.530355, 0.0, 0.0], [0.0, 2.991, 0.0], [5.886781, 0.0, 27.460326]], "positions": [[3.249731, 0.0, 0.975117], [6.649866, 0.0, 5.536609], [10.050001, 0.0, 10.098101], [10.560641, 1.4955, 0.95568], [13.960776, 1.4955, 5.517172], [2.830556, 1.4955, 10.078664], [12.936346, 0.0, 0.956943], [1.806126, 0.0, 5.518435], [5.206261, 0.0, 10.079927], [5.588854, 1.4955, 0.971198], [8.988989, 1.4955, 5.53269], [12.389124, 1.4955, 10.094182], [8.166638, 0.0, 1.159987], [11.566773, 0.0, 5.721479], [14.966908, 0.0, 10.282971], [0.820712, 1.4955, 1.208008], [4.220847, 1.4955, 5.7695], [7.620982, 1.4955, 10.330992], [9.768862, 0.0, 3.393295], [13.168997, 0.0, 7.954787], [16.569132, 0.0, 12.516279], [2.50846, 1.4955, 3.375712], [5.908595, 1.4955, 7.937204], [9.30873, 1.4955, 12.498696], [5.050371, 0.0, 3.629187], [8.450506, 0.0, 8.190679], [11.850641, 0.0, 12.752171], [12.335211, 1.4955, 3.589908], [15.735346, 1.4955, 8.1514], [4.605126, 1.4955, 12.712892], [14.666368, 0.0, 3.541921], [3.536148, 0.0, 8.103413], [6.936283, 0.0, 12.664905], [7.382665, 1.4955, 3.599613], [10.7828, 1.4955, 8.161105], [14.182935, 1.4955, 12.722597], [4.925892, 0.0, 0.010716], [8.326027, 0.0, 4.572208], [11.726162, 0.0, 9.1337], [12.233141, 1.4955, 0.01435], [1.102921, 1.4955, 4.575842], [4.503056, 1.4955, 9.137334], [13.009988, 0.0, 4.526999], [16.410123, 0.0, 9.088491], [5.279903, 0.0, 13.649983], [5.695576, 1.4955, 4.581751], [9.095711, 1.4955, 9.143243], [12.495846, 1.4955, 13.704735], [14.534619, 0.0, 1.736166], [3.404399, 0.0, 6.297658], [6.804534, 0.0, 10.85915], [7.260431, 1.4955, 1.732517], [10.660566, 1.4955, 6.294009], [14.060701, 1.4955, 10.855501], [3.40831, 0.0, 2.832239], [6.808445, 0.0, 7.393731], [10.20858, 0.0, 11.955223], [10.671735, 1.4955, 2.823607], [14.07187, 1.4955, 7.385099], [2.94165, 1.4955, 11.946591], [13.46919, 0.0, 14.657419], [16.874767, 0.0, 19.249369], [5.749989, 0.0, 23.841319], [6.204012, 1.4955, 14.657419], [9.609589, 1.4955, 19.249369], [13.015166, 1.4955, 23.841319], [8.534188, 0.0, 14.652311], [11.939765, 0.0, 19.244261], [15.345342, 0.0, 23.836211], [15.799366, 1.4955, 14.652311], [4.674588, 1.4955, 19.244261], [8.080165, 1.4955, 23.836211], [3.826366, 0.0, 14.861446], [7.231943, 0.0, 19.453396], [10.63752, 0.0, 24.045346], [11.091544, 1.4955, 14.861446], [14.497121, 1.4955, 19.453396], [17.902698, 1.4955, 24.045346], [5.449666, 0.0, 17.099456], [8.855243, 0.0, 21.691406], [12.26082, 0.0, 26.283356], [12.714844, 1.4955, 17.099456], [16.120421, 1.4955, 21.691406], [19.525998, 1.4955, 26.283356], [15.272199, 0.0, 17.308592], [18.677776, 0.0, 21.900542], [7.552998, 0.0, 26.492492], [8.007022, 1.4955, 17.308592], [11.412599, 1.4955, 21.900542], [14.818176, 1.4955, 26.492492], [10.337198, 0.0, 17.303483], [13.742775, 0.0, 21.895433], [17.148352, 0.0, 26.487383], [17.602375, 1.4955, 17.303483], [6.477597, 1.4955, 21.895433], [9.883174, 1.4955, 26.487383], [15.142041, 0.0, 13.695927], [4.017263, 0.0, 18.287877], [7.42284, 0.0, 22.879827], [7.876864, 1.4955, 13.695927], [11.282441, 1.4955, 18.287877], [14.688018, 1.4955, 22.879827], [8.664347, 0.0, 18.264975], [12.069924, 0.0, 22.856925], [15.475501, 0.0, 27.448875], [15.929524, 1.4955, 18.264975], [19.335101, 1.4955, 22.856925], [8.210323, 1.4955, 27.448875], [10.192373, 0.0, 15.437433], [13.59795, 0.0, 20.029383], [17.003527, 0.0, 24.621333], [17.457551, 1.4955, 15.437433], [6.332773, 1.4955, 20.029383], [9.73835, 1.4955, 24.621333], [13.614014, 0.0, 16.523469], [17.019591, 0.0, 21.115419], [5.894813, 0.0, 25.707369], [6.348837, 1.4955, 16.523469], [9.754414, 1.4955, 21.115419], [13.159991, 1.4955, 25.707369]]}, "structure_after_relaxing_A": {"symbols": ["O", "O", "O", "O", "O", "O", "O", "O", "O", "O", "O", "O", "O", "O", "O", "O", "O", "O", "O", "O", "O", "O", "O", "O", "O", "O", "O", "O", "O", "O", "O", "O", "O", "O", "O", "O", "Al", "Al", "Al", "Al", "Al", "Al", "Al", "Al", "Al", "Al", "Al", "Al", "Al", "Al", "Al", "Ga", "Ga", "Ga", "Ga", "Ga", "Ga", "Ga", "Ga", "Ga", "O", "O", "O", "O", "O", "O", "O", "O", "O", "O", "O", "O", "O", "O", "O", "O", "O", "O", "O", "O", "O", "O", "O", "O", "O", "O", "O", "O", "O", "O", "O", "O", "O", "O", "O", "O", "Al", "Al", "Al", "Al", "Al", "Al", "Al", "Al", "Al", "Al", "Al", "Al", "Ga", "Ga", "Ga", "Ga", "Ga", "Ga", "Ga", "Ga", "Ga", "Ga", "Ga", "Ga"], "cell": [[14.530355, 0.0, 0.0], [0.0, 2.991, 0.0], [5.886781, 0.0, 27.460326]], "positions": [[3.244859, -0.0, 0.962333], [6.649866, 0.0, 5.536609], [10.049677, -0.0, 10.104663], [10.557178, 1.4955, 0.972988], [13.960776, 1.4955, 5.517172], [2.829404, 1.4955, 10.076835], [12.946978, 0.0, 0.971121], [1.806126, 0.0, 5.518435], [5.202856, -0.0, 10.076386], [5.58258, 1.4955, 0.962834], [8.988989, 1.4955, 5.53269], [12.392108, 1.4955, 10.092948], [8.15874, -0.0, 1.16301], [11.566773, 0.0, 5.721479], [14.968158, 0.0, 10.283458], [0.827255, 1.4955, 1.204071], [4.220847, 1.4955, 5.7695], [7.621055, 1.4955, 10.333116], [9.766887, -0.0, 3.399996], [13.168997, 0.0, 7.954787], [16.57083, 0.0, 12.515895], [2.509816, 1.4955, 3.37262], [5.908595, 1.4955, 7.937204], [9.31517, 1.4955, 12.519137], [5.048303, 0.0, 3.625931], [8.450506, 0.0, 8.190679], [11.876891, -0.0, 12.735424], [12.335593, 1.4955, 3.59427], [15.735346, 1.4955, 8.1514], [4.595259, 1.4955, 12.716233], [14.669536, -0.0, 3.542994], [3.536148, 0.0, 8.103413], [6.920596, 0.0, 12.656071], [7.380052, 1.4955, 3.599129], [10.7828, 1.4955, 8.161105], [14.200328, 1.4955, 12.725018], [4.923419, -0.0, -0.001812], [8.326027, 0.0, 4.572208], [11.727405, -0.0, 9.135597], [12.243487, 1.4955, 0.033631], [1.102921, 1.4955, 4.575842], [4.499918, 1.4955, 9.133616], [13.011111, -0.0, 4.527541], [16.410123, 0.0, 9.088491], [5.261459, 0.0, 13.657435], [5.693731, 1.4955, 4.579584], [9.095711, 1.4955, 9.143243], [12.530217, 1.4955, 13.690889], [14.54747, 0.0, 1.737307], [3.404399, 0.0, 6.297658], [6.799616, 0.0, 10.850608], [7.250396, 1.4955, 1.732154], [10.660566, 1.4955, 6.294009], [14.062786, 1.4955, 10.857425], [3.407575, -0.0, 2.820968], [6.808445, 0.0, 7.393731], [10.219973, -0.0, 11.964869], [10.670047, 1.4955, 2.834887], [14.07187, 1.4955, 7.385099], [2.93715, 1.4955, 11.944171], [13.47292, -0.0, 14.670427], [16.874767, 0.0, 19.249369], [5.749985, 0.0, 23.835044], [6.206315, 1.4955, 14.639913], [9.609589, 1.4955, 19.249369], [13.016462, 1.4955, 23.843157], [8.522276, -0.0, 14.637773], [11.939765, 0.0, 19.244261], [15.349455, 0.0, 23.839579], [15.80491, 1.4955, 14.660912], [4.674588, 1.4955, 19.244261], [8.077163, 1.4955, 23.837291], [3.833671, 0.0, 14.858536], [7.231943, 0.0, 19.453396], [10.636145, -0.0, 24.044908], [11.084392, 1.4955, 14.866966], [14.497121, 1.4955, 19.453396], [17.901055, 1.4955, 24.042423], [5.451735, 0.0, 17.092395], [8.855243, 0.0, 21.691406], [12.258393, -0.0, 26.283749], [12.713971, 1.4955, 17.103123], [16.120421, 1.4955, 21.691406], [19.51895, 1.4955, 26.263426], [15.274174, -0.0, 17.311796], [18.677776, 0.0, 21.900542], [7.525832, -0.0, 26.509562], [8.006605, 1.4955, 17.304188], [11.412599, 1.4955, 21.900542], [14.827678, 1.4955, 26.489035], [10.334047, -0.0, 17.302416], [13.742775, 0.0, 21.895433], [17.164782, -0.0, 26.497484], [17.604712, 1.4955, 17.303983], [6.477597, 1.4955, 21.895433], [9.864941, 1.4955, 26.485277], [15.143684, 0.0, 13.708614], [4.017263, 0.0, 18.287877], [7.421673, 0.0, 22.877861], [7.865925, 1.4955, 13.675699], [11.282441, 1.4955, 18.287877], [14.691459, 1.4955, 22.883459], [8.663427, -0.0, 18.264457], [12.069924, 0.0, 22.856925], [15.492922, -0.0, 27.442169], [15.931325, 1.4955, 18.267348], [19.335101, 1.4955, 22.856925], [8.174812, 1.4955, 27.463633], [10.177462, -0.0, 15.436367], [13.59795, 0.0, 20.029383], [17.008482, -0.0, 24.631647], [17.46694, 1.4955, 15.437728], [6.332773, 1.4955, 20.029383], [9.736032, 1.4955, 24.619596], [13.614963, -0.0, 16.534809], [17.019591, 0.0, 21.115419], [5.883003, 0.0, 25.69785], [6.350651, 1.4955, 16.511979], [9.754414, 1.4955, 21.115419], [13.163819, 1.4955, 25.709849]]}}, "run_times": ["r²SCAN relaxation of a strained layer in the DFT code, 2 runs (20 atoms): 39 to 47 s each on 16 vCPUs (AMD EPYC, Intel Xeon).", "r²SCAN bands and permittivity of a strained layer in the DFT code, 2 runs (20 atoms): 58 to 59 s each on 16 vCPUs (AMD EPYC, Intel Xeon).", "r²SCAN, HSE06, dielectric-dependent hybrid and spin–orbit levels of a strained layer in the DFT code, 2 runs (20 atoms): 62 to 63 s each on 16 vCPUs (Intel Xeon).", "r²SCAN relaxation of the superlattice (120 atoms): 138 s on 16 vCPUs (Intel Xeon)."]}